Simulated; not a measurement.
{"property": "core-level binding energies and their shifts (XPS)", "molecule": "CNMe", "molecule_name": "methyl isocyanide", "structure_from": "One conformer of a single free molecule, which r²SCAN+rVV10 in our DFT code relaxed from the learned potential OrbMol's. Some such vapours are largely dimers, and some of these compounds may never have been made.", "definition": "A binding energy is the energy that takes one electron out of that atom's core shell, with the other electrons relaxed and the nuclei held, as in the main line of an X-ray photoelectron spectrum (XPS). It counts from the vacuum level. A shift is this line less the other, so that a positive one is a higher binding energy. Its initial-state part is the change in the depth of the shell's Kohn–Sham level without a hole, and its final-state part is the rest, which is negative where the hole is better screened. Satellites, multiplets and vibrations are left out.", "method": "Plane-wave PAW DFT in VASP 6.6.1, in r²SCAN, HSE06, RPBE and PBEsol, all on that one structure, with a cutoff of 450 eV, real-space projectors, Gaussian smearing of 0.05 eV and a cube 14 Å wide, with the Coulomb kernel cut off. The PAW files are C, N_GW and H. Each energy is the difference of two self-consistent total energies, with and without the hole (ΔSCF). The hole is spherical and has no spin, and the rest of the core is frozen. The runs have no spin. The electron leaves the molecule. With a hole the bands' fillings are held, with few or no empty bands, so VASP's warnings of too few bands and of their order are expected. The energy is minimised until a step gains under 3 meV, or for at most 40 steps (twice, if those still gain over 30), in PBEsol from the ground state's orbitals, and then in each other functional from the last one's. That aims at the state which grows out of the ground state, though where the hole pulls an empty level down, electrons can drift into it. Charges are Bader's, from critic2, and count the hole's own. They're only a rough guide to a shift, since a hole makes its atom's basin swell, and the border between two atoms of one element moves easily.", "scale": "The calculation gives only differences, so each functional is made to match one measured line of each element, which no shift depends on: C 1s at 290.84 eV in CH4 gas (as given by Wang and Chong, 2025); N 1s at 405.52 eV in NH3 gas (as given by Jana and Herbert, 2023).", "known_errors": "Our lab check was on free molecules. r²SCAN missed 90 measured shifts between two gases or two atoms of one by 0.14 eV on average, or 7% of their mean size (HSE06 by 0.16 eV, RPBE by 0.21 eV and PBEsol by 0.17 eV), and by 0.8 at most, and had the right sign in 86 of the 86 of 0.2 eV or more. That met our own marks. On the molecules by which we chose the PAW files, r²SCAN's shifts differed on average from those of all-electron PySCF, whose whole core relaxes, by 0.05 eV for C (1%; 10 molecules; 0.03 eV in the final-state part alone) and 0.04 eV for N (1%; 8 molecules; 0.02 eV in the final-state part alone). A line also depends on its structure: bonds 0.02 Å shorter moved one molecule's Hf 4f by 0.22 eV.", "second_code": "PySCF repeated the shifts on the same structures, also with a spherical hole that has no spin, but always in the line's own shell, and with the whole core relaxed. Its r²SCAN has all electrons, scalar relativity (X2C), and Dyall's triple-zeta basis, with its core functions on the hole's atom. That missed 84 of our check's measured shifts by 0.14 eV on average, or 7%, where VASP's r²SCAN missed them by 0.13. Its CCSD(T) correlates the valence of a Hartree–Fock state, in which our own script holds the hole as a fixed potential. It has no relativity, and def2-TZVP, which is uncontracted on the hole's atom. That missed 59 of our check's measured shifts by 0.07 eV on average, or 3%, where VASP's r²SCAN missed them by 0.10.", "lines": [{"line": "C 1s", "atom": "C1", "which_is": "C bonded to N", "atoms_like_it_with_itself": 1, "bond_lengths_ang": {"N": [1.17]}, "binding_energy_eV": {"r²SCAN": 292.26, "HSE06": 292.47, "RPBE": 292.12, "PBEsol": 292.35}, "shifts": [{"from": "free CH4's C bonded to 4 H", "eV": {"r²SCAN": 1.42, "HSE06": 1.63, "RPBE": 1.28, "PBEsol": 1.51}, "initial-state_part_in_r²SCAN_eV": 1.39, "final-state_part_in_r²SCAN_eV": 0.03}], "that_shift_in_PySCF": {"eV": {"r²SCAN": 1.47, "CCSD(T)": 1.56}}, "in_r²SCAN": {"bader_charge_without_and_with_the_hole_e": [0.91, 0.64]}}, {"line": "N 1s", "atom": "N2", "which_is": "N bonded to 2 C", "atoms_like_it_with_itself": 1, "bond_lengths_ang": {"C": [1.17, 1.41]}, "binding_energy_eV": {"r²SCAN": 406.64, "HSE06": 406.64, "RPBE": 406.53, "PBEsol": 406.75}, "shifts": [{"from": "free NH3's N bonded to 3 H", "eV": {"r²SCAN": 1.12, "HSE06": 1.12, "RPBE": 1.01, "PBEsol": 1.23}, "initial-state_part_in_r²SCAN_eV": 1.69, "final-state_part_in_r²SCAN_eV": -0.57}], "that_shift_in_PySCF": {"eV": {"r²SCAN": 1.14, "CCSD(T)": 1.18}}, "in_r²SCAN": {"bader_charge_without_and_with_the_hole_e": [-1.55, -1.22]}}, {"line": "C 1s", "atom": "C3", "which_is": "C bonded to 3 H and N", "atoms_like_it_with_itself": 1, "bond_lengths_ang": {"H": [1.09, 1.09, 1.09], "N": [1.41]}, "binding_energy_eV": {"r²SCAN": 293.39, "HSE06": 293.39, "RPBE": 293.28, "PBEsol": 293.35}, "shifts": [{"from": "free CH4's C bonded to 4 H", "eV": {"r²SCAN": 2.55, "HSE06": 2.55, "RPBE": 2.44, "PBEsol": 2.51}, "initial-state_part_in_r²SCAN_eV": 2.67, "final-state_part_in_r²SCAN_eV": -0.12}], "that_shift_in_PySCF": {"eV": {"r²SCAN": 2.54, "CCSD(T)": 2.56}}, "in_r²SCAN": {"bader_charge_without_and_with_the_hole_e": [0.44, -0.67]}}], "agreement_of_the_functionals": {"shifts_whose_sign_they_agree_on": 3, "shifts_whose_sign_they_disagree_on": 0, "their_mean_span": "0.23 eV, or 13% of the shifts' mean size"}, "structure": {"about": "In Å. The atoms with lines are numbered.", "atoms": ["C1 0.00 0.00 0.00", "N2 -1.16 0.04 -0.14", "C3 -2.56 0.08 -0.30", "H -2.86 -0.60 -1.10", "H -3.05 -0.21 0.62", "H -2.87 1.10 -0.57"]}, "run_times": ["a molecule's ground state and core hole in PySCF, in r²SCAN, 3 runs (6 atoms): 38 to 40 s each on 16 vCPUs (AMD EPYC, Intel Xeon).", "a molecule's ground state and core hole in PySCF, in CCSD(T), 3 runs (6 atoms): 22 to 60 s each on 16 vCPUs (AMD EPYC, Intel Xeon)."]}